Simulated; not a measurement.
{"formula": "Ti3MoIr", "space_group": "Cmcm", "property": "relaxed structure and formation energy", "method": {"name": "r²SCAN", "program": "dft", "known_error": "On alloys and other crystals with few anions or none in our tests, it missed measured formation enthalpies by 0.05 eV per atom and volumes by 1.5% on average. Its competing phases and elements may have used one too. Put on one zero, their energies agreed within 0.13 meV per atom in nine of ten, but about one magnetic run in fifty ended in another state."}, "notes": ["A learned potential took the relaxation's first steps, and DFT finished it. No distortion of lower symmetry was looked for, except any that an order of spins or orbitals brings, so the crystal may be unstable against one.", "The values with spin–orbit coupling rest on a further run, with no atom moved and the spins started along c. All the others leave it out.", "The hull is built from a list of measured and predicted phases of these elements, in the same method. Most of those were relaxed by a learned potential and then loosely by DFT, which in a few left the potential's cell as it was.", "In our tests the cohesive energies of 22 transition metals missed by 0.4 eV per atom on average, and a compound carries its elements' errors in proportion.", "The states at the Fermi level are averaged over about 0.1 eV.", "A label such as Ti1 counts that element's sites, in the structure's order.", "The formation energy is relative to ω-Ti (lower in r²SCAN than its usual form), bcc Mo and fcc Ir.", "Our list of phases has no other structure of this formula, so none was compared.", "r²SCAN can give a metal moments that are too large, or that the real one lacks, and can choose the wrong order."], "structure": {"cell": {"a": 4.439, "b": 15.83, "c": 4.44}, "sites": [["Ti", "4c", 0, 0.0589, 0.25], ["Ti", "4c", 0, 0.2499, 0.25], ["Ti", "4c", 0, 0.4406, 0.25], ["Mo", "4c", 0, 0.8499, 0.25], ["Ir", "4c", 0, 0.6501, 0.25]], "relaxed_in": "r²SCAN", "before_relaxation": {"source": "a calculated one from the Alexandria database", "space_group": "Cmcm", "cell": {"a": 4.438, "b": 15.803, "c": 4.45}, "sites": [["Ti", "4c", 0, 0.0567, 0.25], ["Ti", "4c", 0, 0.2498, 0.25], ["Ti", "4c", 0, 0.4423, 0.25], ["Mo", "4c", 0, 0.8509, 0.25], ["Ir", "4c", 0, 0.6496, 0.25]]}}, "values": {"formation_energy_eV_per_atom": -0.563, "energy_above_hull_meV_per_atom": 0, "cohesive_energy_eV_per_atom": 5.92, "band_gap_eV": 0.0, "states_at_fermi_level_per_eV_per_atom": 0.35, "unenhanced_sommerfeld_coefficient_mJ_per_K2_per_mol_of_atoms": 0.83, "density_g_per_cm3": 9.19, "volume_Å3_per_atom": 15.6, "magnetic_order": "antiferromagnetic", "kind_of_order_is_decided_in_this_method": true, "net_moment_μB_per_formula_unit": 0.0, "formation_energy_with_spin_orbit_eV_per_atom": -0.564, "band_gap_with_spin_orbit_eV": 0.0, "states_at_fermi_level_with_spin_orbit_per_eV_per_atom": 0.36, "dimensions_of_bonding": 3, "is_polar": false, "nearest_neighbours_Å": {"Ti–Ir": 2.64, "Ti–Mo": 2.64}, "neighbours": {"Ti1": "2 Ir at 2.65 Å, 3 Mo (2 at 2.65 and 1 at 3.31 Å) and 9 Ti (4 at 2.90, 1 at 3.02 and 4 at 3.14 Å)", "Ti2": "4 Ir (2 at 2.72 and 2 at 2.73 Å), 4 Mo (2 at 2.72 and 2 at 2.73 Å) and 6 Ti (2 at 3.02 and 4 at 3.14 Å)", "Ti3": "2 Mo at 2.64 Å, 2 Ir at 2.64 Å and 9 Ti at 2.90 to 3.14 Å", "Mo": "9 Ti (8 at 2.64 to 2.73 and 1 at 3.31 Å) and 5 Ir (4 at 3.14 and 1 at 3.16 Å)", "Ir": "8 Ti at 2.64 to 2.73 Å and 5 Mo (4 at 3.14 and 1 at 3.16 Å)"}, "lowest_mixture_of_other_formulas": [{"formula": "Ti2MoIr", "space_group": "Fm-3m", "share_of_atoms": 0.6, "formation_energy_eV_per_atom": -0.68, "structure_is_from": "the Materials Project"}, {"formula": "Ti6MoIr", "space_group": "Pmmn", "share_of_atoms": 0.4, "formation_energy_eV_per_atom": -0.357, "structure_is_from": "our own calculations"}], "energy_above_that_mixture_meV_per_atom": -12}, "notes_on_the_results": {"notes": ["The relaxed crystal is itself among the listed phases, one from Alexandria."]}, "run_times": {"relaxation_and_ground_state": ["The learned potential PET-MAD, first guess at the structure, which DFT may not use (10 atoms): 17 s on 4 vCPUs (AMD EPYC).", "r²SCAN single point, 6 runs (10 atoms): from 17 s (75 k-points, spin-polarised) to 38 s (240 k-points, spin-polarised, light settings) on 4 vCPUs (AMD EPYC), summing to 3.0 min.", "r²SCAN single point, 9 runs (spin-polarised): from 21 s (20 atoms, 120 k-points, light settings) to 68 s (40 atoms, 60 k-points, light settings) on 16 vCPUs (AMD EPYC), summing to 4.6 min.", "r²SCAN relaxation, 2 runs (10 atoms, spin-polarised): 25 s (280 k-points, 6 steps) and 33 s (576 k-points, 4 steps) on 16 vCPUs (AMD EPYC).", "r²SCAN single point, 5 runs (10 atoms, 216 k-points, spin-polarised, light settings): 94 s to 3.1 min each on 4 vCPUs (AMD EPYC), summing to 11 min.", "r²SCAN single point, 8 runs (20 atoms, spin-polarised, light settings): from 31 s (108 k-points) to 5.6 min (144 k-points) on 16 vCPUs (AMD EPYC), summing to 15 min.", "r²SCAN single point with band energies (20 atoms, 288 k-points, bands at 162 k-points, spin-polarised): 90 s on 16 vCPUs (AMD EPYC).", "r²SCAN single point with density of states (20 atoms, 96 k-points, 768-point k-mesh for the density of states, spin-polarised): 25 s on 16 vCPUs (AMD EPYC).", "r²SCAN+SOC single point with density of states (20 atoms, 96 k-points, 768-point k-mesh for the density of states): 22 min on 16 vCPUs (AMD EPYC).", "Together these used 13 vCPU-hours."]}}